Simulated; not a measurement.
{"formula": "Ca3Ni4Si2", "space_group": "C2/m", "property": "plasma frequency and Fermi velocity", "method": {"name": "r²SCAN", "program": "The DFT code and BoltzTraP2 26.3.1", "known_error": "In our tests on 28 metals, its plasma frequencies missed the measured ones by 13% in the median and were mostly too high, most of all in the magnets Fe and FeSn, at 1.7 and 2.6 times the measured."}, "notes": ["BoltzTraP2 interpolated the bands from 2993 irreducible k-points. The sums over the Fermi surface are at 300 K, without spin–orbit coupling. The plasma frequency is Drude's, unscreened. All electrons are taken to have one mean free path λ, which isn't calculated. Correlations that make electrons heavier are left out."], "values": {"plasma_frequency_eV": 4.09, "rms_fermi_velocity_1e5_m_per_s": 4.96, "resistivity_times_mean_free_path_1e-16_ohm_m2": 16.3, "lowest_plasma_frequency_eV": 1.5, "highest_plasma_frequency_eV": 6.22, "resistivity_times_mean_free_path_along_best_axis_1e-16_ohm_m2": 8.1, "resistivity_times_mean_free_path_along_worst_axis_1e-16_ohm_m2": 71.8}, "structure": {"cell": {"a": 10.245, "b": 3.961, "c": 8.055, "beta": 103.2}, "sites": [["Ca", "2a", 0, 0, 0], ["Ca", "4i", 0.3808, 0, 0.6158], ["Ni", "4i", 0.0968, 0, 0.6463], ["Ni", "4i", 0.2606, 0, 0.916], ["Si", "4i", 0.3186, 0, 0.2133]], "relaxed_in": "r²SCAN", "starting_structure": "a calculated one from the Alexandria database"}, "ground_state": {"method": "r²SCAN", "program": "dft", "energy_above_hull_meV_per_atom": 3, "magnetic_order": "none"}, "notes_on_the_results": {"notes": ["The plasma frequency is 6.22 eV along b, 3.04 at 15° from the normal to the ab plane and 1.50 at 15° from a, with a root mean square of 4.09. On their own k-mesh, these sums have 0.46 states per eV and atom at the Fermi level.", "The resistivity times λ is 8.10 × 10⁻¹⁶ Ω m² along b, 21.2 at 14° from the normal to the ab plane and 71.8 at 14° from a, with a harmonic mean of 16.3."]}, "run_times": {"this_property": ["r²SCAN single point with band energies, 9 runs (9 atoms, 300 k-points): from 7 s (bands at 134 k-points) to 36 s (bands at 998 k-points) on 16 vCPUs (AMD EPYC), summing to 3.2 min.", "BoltzTraP2, band interpolation and Boltzmann transport, 4 runs (9 atoms): from 4 s (4 bands, 134 irreducible k-points) to 61 s (6 bands, 2,993 irreducible k-points) on 4 vCPUs (AMD EPYC), summing to 77 s.", "Together these used 56 vCPU-minutes."]}}